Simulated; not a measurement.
{"formula": "SrLaSbTe", "space_group": "R3m", "property": "self-trapping of a carrier as a small polaron", "of": {"carrier": "electron"}, "method": {"name": "r²SCAN+rVV10 supercell at one k-point, searched from several distortions in PBEsol, with the carrier's self-interaction avoided by taking its energy from an orbital of the distorted, neutral cell and its forces from a run with a twentieth of it", "program": "VASP 6.6.1, with our DFT code for the permittivities", "known_error": "In 34 cases in oxides and halides, of which only three were free holes, it agreed with measurement on whether a carrier traps itself."}, "notes": ["The values leave out spin–orbit coupling.", "The remaining notes are on the crystal's structure and ground state.", "Without spin–orbit coupling, a narrow gap in r²SCAN+rVV10 of a compound of Sb, Te, Hg or Tl can be too wide as well as too narrow.", "With spin–orbit coupling a gap in r²SCAN+rVV10 is usually too narrow, so it needn't be nearer the real one than the gap without."], "values": {"trapping_energy_eV": 0.0}, "structure": {"cell": {"a": 4.674, "c": 22.954}, "sites": [["Sr", "3a", 0, 0, 0], ["La", "3a", 0, 0, 0.4928], ["Sb", "3a", 0, 0, 0.7514], ["Te", "3a", 0, 0, 0.2448]], "relaxed_in": "r²SCAN+rVV10", "starting_structure": "a calculated one from the Alexandria database"}, "ground_state": {"method": "r²SCAN+rVV10", "program": "our DFT code", "energy_above_hull_meV_per_atom": 66, "magnetic_order": "none"}, "notes_on_the_results": {"notes": ["The supercell has 48 atoms, and its images lie 12.4 Å apart. In that cell, at one mean-value k-point, away from Γ, VASP relaxed two starting distortions with PBEsol, in which none bound the electron, and then the likeliest of them with r²SCAN+rVV10. In r²SCAN+rVV10, at that k-point, the undistorted cell's lowest empty orbital is 67% on La, 17% on Sr, 10% on Sb and 7% on Te, counting only what lies within spheres about the atoms, which would miss much of it if it is s-like.", "No self-trapped electron was found. From the likeliest starting structure it spread too far to count as localised in both functionals, even when the forces that it exerts on the atoms were artificially increased. So the trapping energy is given as 0. A large polaron, wider than the cell, isn't ruled out.", "A starting distortion around a single atom was calculated for La and Sr, and for no other element. Much of the conduction-band bottom lies on La, whose 4f levels r²SCAN+rVV10 puts too low, so the result is less certain than usual."]}, "run_times": {"this_property": ["Our DFT code, r²SCAN single point, 2 runs (4 atoms): 5 s (64 k-points) and 9 s (256 k-points) on 4 vCPUs (AMD EPYC).", "Our DFT code, r²SCAN single point with band energies, 2 runs (4 atoms, 196 k-points): 8 s (bands at 8 k-points) and 13 s (bands at 98 k-points) on 4 vCPUs (AMD EPYC).", "Our DFT code, r²SCAN DFPT Γ-point phonons, permittivity and Born charges with their ground state (4 atoms, 196 k-points, further k-points of its own for the field's response): 38 s on 16 vCPUs (AMD EPYC)."]}}